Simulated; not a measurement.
{"formula": "MnRhCuAu", "space_group": "I-4m2", "property": "Bader charges", "method": {"name": "r²SCAN, with Bader's analysis of the density", "program": "our DFT code", "known_error": "In our tests on over 100 crystals, our DFT code's and VASP's mean charges of an element differed by 0.01 e in the median, and by about 0.3 e at most, in perchlorates, where our DFT code's match a calculation with all the electrons."}, "notes": ["A Bader charge is not an oxidation state: in a salt it's usually smaller, and in an alloy it also counts how the atoms share the space.", "Our own script averages the atoms' charges, and gives any maximum of the density on a bond between two like atoms of a non-metal or metalloid to those atoms.", "Electrons between the atoms, as in an electride, count as an atom's unless the density has a maximum there.", "The values leave out spin–orbit coupling.", "The remaining notes are on the crystal's structure and ground state.", "r²SCAN can give a metal moments that are too large, or that the real one lacks, and can choose the wrong order."], "caution": "The crystal's structure or ground state is in some doubt; see the notes after the results.", "structure": {"cell": {"a": 3.985, "c": 7.191}, "sites": [["Mn", "2a", 0, 0, 0], ["Rh", "2c", 0, 0.5, 0.25], ["Cu", "2b", 0, 0, 0.5], ["Au", "2d", 0, 0.5, 0.75]], "relaxed_in": "r²SCAN", "starting_structure": "a calculated one from the Open Quantum Materials Database"}, "values": {"mean_charges_e": {"Mn": 0.95, "Rh": -0.44, "Cu": 0.18, "Au": -0.69}, "mean_basin_volumes_Å3": {"Mn": 10.4, "Rh": 16.7, "Cu": 11.4, "Au": 18.6}}, "ground_state": {"method": "r²SCAN", "program": "our DFT code", "energy_above_hull_meV_per_atom": 34, "magnetic_order": "antiferromagnetic"}, "notes_on_the_results": {"notes": ["The remaining notes are on the crystal's structure and ground state.", "The crystal's relaxation began in space group F-43m with 4 atoms in the primitive cell, and didn't keep that symmetry.", "Against the structure on which the magnetic orders were first compared, the lowest one's relaxation strains the crystal by up to 16.3%."]}, "run_times": {"this_property": ["Our DFT code, r²SCAN single point with Bader charges (16 atoms, 1,024 k-points, spin-polarised): 91 s on 16 vCPUs (AMD EPYC)."]}}